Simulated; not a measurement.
{"formula": "YIr4In", "space_group": "F-43m", "property": "optical response and colour of a metal", "method": {"name": "r²SCAN", "program": "dft", "known_error": "In our tests on 21 metals, its reflectance near 633 nm missed the measured one by 4 percentage points in the median, but by 19 to 28 in copper, TiN and AuAl₂, and in an earlier test by 38 in VN."}, "notes": ["The spectrum is that of independent particles, without local fields or spin–orbit coupling. The free electrons' damping isn't calculated, but taken as 0.1 eV. The transitions between bands are smeared by 0.1 eV, and their lifetimes, which would smooth peaks and dips, are left out.", "A reflectance is a flat surface's at normal incidence, and the colour is that of its mirror reflection in daylight. They and ε are means over polarisations. The film is free-standing and has that mean ε, and the sunlight is AM1.5G. The sphere is far smaller than the wavelength, and a value for a range is a mean over photon energy.", "The lowest plasmon is taken as the first energy at which ε₁ rises through zero with an ε₂ under 2, or under 5 if that zero is sharp. The strongest peak of energy loss can lie far higher. Over 8 eV ε₁ often grazes zero, so the plasmon can be many eV wide, and another zero could have counted. Its energy hasn't been tested against measurement."], "structure": {"cell": {"a": 7.473}, "sites": [["Y", "4a", 0, 0, 0], ["Ir", "16e", 0.6244, 0.6244, 0.6244], ["In", "4c", 0.25, 0.25, 0.25]], "relaxed_in": "r²SCAN", "starting_structure": "a calculated one from the Alexandria database"}, "values": {"unscreened_plasma_energy_of_free_electrons_eV": 3.41, "lowest_plasmon_eV": 14.78, "interband_onset_eV": null, "reflectance_percent": {"450 nm": 58, "550 nm": 72, "633 nm": 71, "650 nm": 69}, "permittivity_at_633_nm": {"ε1": -9.4, "ε2": 52}, "interband_ε2": {"0.5 eV": 121, "0.75 eV": 71, "1 eV": 46, "1.25 eV": 41, "1.5 eV": 25, "2 eV": 49, "3 eV": 13, "5 eV": 9.2}, "plasmonic_quality_−ε1/ε2_at_633_nm": 0.18, "colour_CIELAB": {"L*": 87, "a*": -2, "b*": 10, "C*": 11}, "sunlight_absorbed_by_an_opaque_piece_percent": 35, "daylight_through_a_10_nm_film_percent": 14, "absorption_of_a_small_sphere_in_water_um2_per_um3": {"400 to 700 nm": 13, "700 to 1350 nm": 3.8}, "mean_interband_ε2_from_800_to_2500_nm": 57}, "ground_state": {"method": "r²SCAN", "program": "dft", "energy_above_hull_meV_per_atom": 71, "magnetic_order": "none"}, "notes_on_the_results": {"notes": ["The mean ε₁ first rises through zero at 0.38 eV, but with an ε₂ of 147 that is too damped to count as a plasmon. The lowest zero that is sharp, or has little loss, is the plasmon at 14.78 eV.", "Up to 8 eV, the mean ε₂ of the transitions between bands has local peaks of 54 at 1.9 eV and 14 at 4.2 eV. It is already over 1 at 0.3 eV, the lowest energy that is looked at, so no onset is given. A clear window, in which it stays under 1 just above the plasmon, is looked for only where the plasmon lies under 5 eV.", "The absorption of a small sphere of it in water has no strong, clear peak between 0.5 and 5 eV, but rises to 57 μm² per μm³ by 5 eV. The sphere's plasmon needs ε₁ near −3.5 and a small ε₂."]}, "run_times": {"this_property": ["r²SCAN single point with independent-particle optics (6 atoms, 8×8×8 k-mesh, 105 bands, k·p interpolation between the k-points): 40 s on 4 vCPUs (Intel Xeon)."]}}